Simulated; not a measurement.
{"formula": "Cs2KTbF6", "space_group": "I4/m", "property": "relaxed structure and formation energy", "method": {"name": "r²SCAN", "program": "our DFT code", "known_error": "On compounds of trivalent lanthanides with 4f in the core in our tests, it missed measured volumes by 1.5% and five formation enthalpies by 0.1 eV per atom on average. Its competing phases and elements may have used any of our builds. Put on one zero, their energies agreed within 0.13 meV per atom in nine of ten, but about one magnetic run in fifty ended in another state."}, "notes": ["A learned potential took the relaxation's first steps, and DFT finished it. No distortion of lower symmetry was looked for, except any that an order of spins or orbitals brings, so the crystal may be unstable against one.", "The hull is built from a list of measured and predicted phases of these elements, in the same method. Most of those were relaxed by a learned potential and then loosely by DFT, which in a few left the potential's cell as it was.", "A label such as F1 counts that element's sites, in the structure's order.", "The formation energy is relative to bcc Cs, bcc K, hcp Tb (taken without spin, though weak 5d moments would lower that metal by about 20 meV per atom in r²SCAN with 4f frozen) and F₂ molecules.", "Tb is calculated as trivalent, with its 4f electrons held in the core, so their moment and levels are left out. Its PAW file is pslibrary's, regenerated with an added f projector that was set by agreement with VASP.", "The gap in r²SCAN is usually too narrow, unless a real 4f level lies inside it."], "caution": "Some of these results are doubtful; see the notes after them.", "structure": {"cell": {"a": 6.652, "c": 9.549}, "sites": [["Cs", "4d", 0, 0.5, 0.25], ["K", "2a", 0, 0, 0], ["Tb", "2b", 0, 0, 0.5], ["F", "4e", 0, 0, 0.2708], ["F", "8h", 0.2306, 0.3118, 0]], "relaxed_in": "r²SCAN", "before_relaxation": {"source": "a calculated one from the Open Quantum Materials Database", "space_group": "P-1", "cell": {"a": 6.497, "b": 6.502, "c": 6.546, "alpha": 119.55, "beta": 119.66, "gamma": 90.01}, "sites": [["Cs", "2i", 0.2493, 0.7483, 0.5], ["K", "1a", 0, 0, 0], ["Tb", "1e", 0.5, 0.5, 0], ["F", "2i", 0.2209, 0.316, 0.0009], ["F", "2i", 0.2616, 0.2754, 0.5347], ["F", "2i", 0.3209, 0.785, 0.011]]}}, "values": {"formation_energy_eV_per_atom": -3.598, "energy_above_hull_meV_per_atom": 0, "band_gap_eV": 7.49, "gap_is_direct": false, "least_direct_gap_eV": 7.55, "density_g_per_cm3": 4.54, "volume_Å3_per_atom": 21.13, "magnetic_order_without_4f_moments": "none", "dimensions_of_bonding": 3, "is_polar": false, "nearest_neighbours_Å": {"Tb–F": 2.19, "K–F": 2.58, "Cs–F": 3.1}, "neighbours": {"Cs": "12 F (4 at 3.10, 4 at 3.33 and 4 at 3.63 Å) [distorted CsF₁₂ cuboctahedron]", "K": "6 F (4 at 2.58 and 2 at 2.59 Å) [KF₆ octahedron]", "Tb": "6 F at 2.19 Å [TbF₆ octahedron]", "F1": "1 Tb at 2.19 Å, 1 K at 2.59 Å and 4 Cs at 3.33 Å", "F2": "1 Tb at 2.19 Å, 1 K at 2.58 Å and 4 Cs (2 at 3.10 and 2 at 3.63 Å)"}, "lowest_mixture_of_other_formulas": [{"formula": "Cs3TbF6", "space_group": "P2_1/c", "share_of_atoms": 0.667, "formation_energy_eV_per_atom": -3.566, "structure_is_from": "OQMD"}, {"formula": "K2TbF5", "space_group": "Pnma", "share_of_atoms": 0.267, "formation_energy_eV_per_atom": -3.78, "structure_is_from": "the Materials Project"}, {"formula": "KF", "space_group": "Fm-3m", "share_of_atoms": 0.067, "formation_energy_eV_per_atom": -2.929, "structure_is_from": "the Materials Project"}], "energy_above_that_mixture_meV_per_atom": -17}, "notes_on_the_results": {"notes": ["The crystal's relaxation began in space group P-1 with 10 atoms in the primitive cell, and ended within 0.03 Å of the higher symmetry of space group I4/m.", "Another structure of this formula, one built by analogy with a form of Cs₂KYF₆, in space group Fm-3m, lies 3 meV per atom above the crystal, which counts as a tie, and has nearly the same volume.", "Holding 4f in the core leaves false steps in formation energy from one lanthanide to the next. The energy above the hull mostly cancels these steps. A frozen 4f shell overstates the lanthanides' contraction. In our r²SCAN tests against measured cells, insulators' volumes were typically 2% too large with Pr or Nd and 1 to 2% too small with Dy to Tm, against 0.5% too large with Y, La or Lu. Tb's filled 4f level can really lie above the anions' bands, and narrow the gap greatly. Tb₂O₃'s measured optical gap is 3.8 eV (quoted by Gillen et al., arXiv:1208.0503), while in our test HSE06 gave 5.1 with Tb's 4f shell frozen.", "No moments survive from a start with parallel spins.", "The band gap is indirect, from a point near k = (0.17, 0, 0.94) to Γ. The least direct gap lies at Γ. Here k is in the reciprocal axes of the conventional cell."]}, "run_times": {"relaxation_and_ground_state": ["The learned potential PET-OMat, first guess at the structure, which DFT may not use (10 atoms): 7 s on 4 vCPUs (Intel Xeon).", "Our DFT code, r²SCAN single point (10 atoms, 48 k-points, spin-polarised): 19 s on 4 vCPUs (Intel Xeon).", "Our DFT code, r²SCAN relaxation, 2 runs (10 atoms): 12 s (48 k-points, 8 steps) and 21 s (6×6×6 k-mesh, 2 steps) on 16 vCPUs (Intel Xeon).", "Our DFT code, r²SCAN single point with band energies (10 atoms, 48 k-points, bands at 161 k-points): 11 s on 16 vCPUs (Intel Xeon).", "Our DFT code, r²SCAN single point with band energies (10 atoms, 48 k-points, bands at 22 k-points): 15 s on 4 vCPUs (Intel Xeon).", "Together these used 14 vCPU-minutes."]}}